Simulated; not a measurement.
{"formula": "MnFeOTe", "space_group": "P2_1/m", "property": "lattice thermal conductivity", "of": {"temperature_K": 600}, "method": {"name": "the phonons' Boltzmann equation with three-phonon, four-phonon and isotope scattering but none by electrons or spins, and wave-like tunnelling between branches, on forces from r²SCAN", "program": "The DFT code, phono3py 4.13 and FourPhonon 1.3, with our own scripts for the force constants", "known_error": "In our tests near 300 K, some in PBEsol, crystals that were too anharmonic for this method or had imaginary modes came out at 0.3 to 4 times the measured value."}, "notes": ["The crystal is taken as perfectly ordered, and any mixing of its elements on one kind of site, as in a solid solution, would usually lower the conductivity, and greatly if their masses differ widely.", "The supercells' electrons are smeared by 0.2 eV, which weakens any anomaly that comes from the Fermi surface.", "Wavevectors q are in the reciprocal axes of the conventional cell.", "The values leave out spin–orbit coupling.", "The remaining notes are on the crystal's structure and ground state.", "r²SCAN can give a metal moments that are too large, or that the real one lacks, and can choose the wrong order.", "r²SCAN puts the magnetic metals Cr, Fe and Co too low in energy beside many of their compounds, so this crystal's energy above the hull may be too high."], "caution": "Some of these results are doubtful; see the notes after them.", "values": {"conductivity_W_per_m_K": null}, "structure": {"cell": {"a": 6.141, "b": 3.906, "c": 7.015, "beta": 115.27}, "sites": [["Mn", "2e", 0.0414, 0.25, 0.1783], ["Fe", "2e", 0.5801, 0.25, 0.6313], ["O", "2e", 0.9008, 0.25, 0.8481], ["Te", "2e", 0.6506, 0.25, 0.2846]], "relaxed_in": "r²SCAN", "starting_structure": "a calculated one from the Open Quantum Materials Database"}, "ground_state": {"method": "r²SCAN", "program": "dft", "energy_above_hull_meV_per_atom": 89, "magnetic_order": "ferrimagnetic"}, "notes_on_the_results": {"notes": ["The conductivity isn't settled, since in displacements as large as thermal motion's at 600 K the cubic forces are 30.2% of the harmonic ones, and we trust force constants of the lattice at rest only up to 30%. Its phonons' widths are on average 6.7% of their frequencies. The fitted force constants give no imaginary phonon.", "The solution itself came to 1.39 W/(m K), as a mean over directions. That and the figures below may be far off, and count as no values. In our tests, crystals that were too anharmonic mostly came out at 0.4 to 0.9 times their measured conductivities, but CuI at 4 times. The force constants were fitted to the forces in 178 randomly displaced supercells, without the long-range forces of Born charges, which need a gap.", "By direction, the solution came to 0.96 W/(m K) along a, 2.27 along b and 0.84 along c, and its principal values are 0.82, 1.07 and 2.27. The lowest lies 17° from c.", "The forces are those of the ferrimagnetic state that was calculated, at 0 K. Heat that the spins carry is left out, and so is their scattering of phonons. That scattering would lower the lattice's part, above all where the spins are disordered. In r²SCAN the crystal has no gap, or one of under 0.1 eV. Heat that electrons carry, which is most of a good metal's, is left out, and so is their scattering of phonons. In our test, InAs, InSb and black phosphorus, whose calculated gaps are under 0.1 eV, came within 13% of their measured conductivities. Cu, TiC and θ-TaN came within 15% of the lattice's part in published calculations that have that scattering, but W was 4 times as high. Al was about 2 to 3.5 times as high as published even without it. TiN, HfN, TaC and NbC, which were checked for their high values, were 4 to 9 times as high as published lattice parts.", "The heat capacity is 2.11 MJ/(m³ K). In displacements as large as classical thermal motion's, the cubic forces are 30% of the harmonic ones. The strongest bonds set that figure, which says little of a loosely held atom. Over all the modes, most of which carry little heat, the phonons' widths are on average 6.7% of their frequencies. Four-phonon collisions make 21% of the scattering of those that carry the heat.", "Half of the heat is carried by phonons below 38 cm⁻¹, and nine tenths below 194, in a spectrum that reaches 544 and whose widest gap runs from 308 to 435. Half is carried by free paths of over 7.7 nm, in modes that hold 1.6% of the heat capacity. Half is carried by phonons that are faster than 1.8 km/s, and half by those that live longer than 4.5 ps. These medians follow whichever modes still carry the heat, so more scattering can raise them. Those figures are of the mean over directions. In the worst one, half of the heat is carried by modes that hold 0.32% of the heat capacity, and the carriers' velocities have a median component that way of 1.1 km/s, and their lifetimes a median of 9.5 ps. In the best, those are 2.9%, 1.6 km/s and 2.5 ps.", "By frequency, in steps of 50 cm⁻¹ from zero, the shares of the heat are 61, 19, 7, 3, 4 and 4%, with 1% above 300. By branch, counted from the lowest at each wavevector, the first 6 carry 23, 25, 19, 8, 3 and 2%, and the other 18 together 20%.", "These are the 8 modes with the largest shares of the heat on this mesh of 1,215 wavevectors, each with its number of equivalent wavevectors, its frequency, speed and lifetime, and their joint share: branch 3 at q = (0, 1/15, 0), ×2, 27 cm⁻¹, 4.4 km/s, 15 ps, 1.9%; branch 2 at q = (0, 1/15, 0), ×2, 14 cm⁻¹, 2.4 km/s, 50 ps, 1.9%; branch 3 at q = (0, 1/15, 1/9), ×4, 32 cm⁻¹, 3.9 km/s, 9.8 ps, 1.8%; branch 2 at q = (1/9, 0, −1/9), ×2, 12 cm⁻¹, 1.8 km/s, 70 ps, 1.6%; branch 1 at q = (0, 1/15, 0), ×2, 11 cm⁻¹, 1.9 km/s, 67 ps, 1.6%; branch 2 at q = (1/9, 0, 0), ×2, 16 cm⁻¹, 2.3 km/s, 40 ps, 1.6%; branch 1 at q = (1/9, 0, 0), ×2, 13 cm⁻¹, 1.9 km/s, 58 ps, 1.5%; branch 3 at q = (1/9, 1/15, −1/9), ×4, 35 cm⁻¹, 3.9 km/s, 8.3 ps, 1.5%. The modes nearest Γ also stand for the longer waves that the mesh misses, so their shares, and those of the lowest frequencies, depend on the mesh. The four-phonon rates are sampled at random, so the lifetime and share of a mode that is scattered mostly that way can be far off.", "It would be 28% higher without four-phonon scattering, the same with one isotope of each element, and 1% lower by relaxation times, which treat every collision as resisting the flow. Tunnelling between modes gives 14% of it, or 0.19 W/(m K), which is left out of the shares of the heat above. Our own correction for the longest sound waves, which phono3py's mesh samples poorly, gives 10% of the conductivity. In grains of 100 nm, whose walls scatter every phonon, it is 1.17 W/(m K), or 84% as much. That includes 0.19 W/(m K) of tunnelling, which was calculated again with the walls' scattering added to the modes' widths. Of the heat in those grains, tunnelling aside, half is carried below 46 cm⁻¹ and nine tenths below 227, and the lowest three branches carry 60%. With tunnelling, the conductivity within such a grain is 0.76 W/(m K) along a, 2.01 along b and 0.67 along c. Tunnelling isn't calculated again for the mean values without four-phonon scattering and with one isotope of each element, but is held at 0.19 W/(m K).", "By the fitted force constants, the lowest optical mode at Γ is 46 cm⁻¹, with 70% of its kinetic energy on Te and 19% on Mn; and the lowest mode of the waves that double the cell, at q = (0, 0, 1/2), is 27 cm⁻¹, moving the atoms mostly along a, with 51% of its kinetic energy on Te, 22% on Mn and 22% on Fe. Under 40 cm⁻¹ the fit can be off by tens of cm⁻¹, and can hide a weak instability. A mode can be low because its atoms are heavy, so these shares needn't show which atom is held most loosely.", "At 600 K its phonons are strongly damped. Heat then also shifts their frequencies, which is left out, and can change the value by a third or more.", "A separate calculation of its harmonic spectrum, by frozen waves, found no imaginary mode at its own wavevectors.", "The remaining notes are on the crystal's structure and ground state.", "The crystal's relaxation moved far from the starting structure.", "The crystal's relaxation began in space group P4/nmm with 8 atoms in the primitive cell, and didn't keep that symmetry.", "Against the structure on which the magnetic orders were first compared, the lowest one's relaxation strains the crystal by up to 28.4% and shifts atoms by up to 1.72 Å."]}, "run_times": {"this_property": ["Drawing of randomly displaced supercells: 1 s on 4 vCPUs (Intel Xeon).", "r²SCAN single point, 182 runs (spin-polarised): from 24 s (24 atoms, 36 k-points) to 2.6 min (40 atoms, 42 k-points) on 16 vCPUs, summing to 2.5 h.", "phono3py and FourPhonon, phonon Boltzmann transport with three-phonon scattering and randomly sampled four-phonon processes, after a fit of force constants to given forces (8 atoms, 1,215 three-phonon q-points): 5.4 min on 16 vCPUs (Intel Xeon).", "Together these used 41 vCPU-hours."]}}